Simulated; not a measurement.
{"series": "Splitting the dimer of In(OtBu)Z2, in the gas", "what_changes": "the ligand Z", "about": "These values are gathered from the members' own records, and the series may have further members that aren't given here. A pair of members is compared in the methods that have both. The methods disagree on it if two put it in opposite orders, each by more than any stated margin, and it's otherwise too close to tell if one is within that margin. Signs are counted likewise. A percentage is null where the mean size is within the margin. Agreement between methods doesn't show that they're right.", "quantities": [{"quantity": "the reaction's enthalpy at 298 K, in kJ/mol", "methods_and_checks": ["Single points, in Gaussian bases, on PBE0-D3(BJ) structures, with shared vibrational and spin–orbit terms. CCSD(T) is in a triple-zeta basis, with MP2's correction to quadruple zeta. A member may never have been made. The check that follows covers only the members that are marked as within it. On 20 measured enthalpies of splitting dimers (halides of Li, Na, K, Al, Ga, In, Sn and Fe, and Al2Me6), ωB97M-V is off by a mean of 5 kJ/mol (3.1%), and passes the marks that were set beforehand."], "members": [{"member": "InMe2(OtBu) (Z = Me)", "note": "The dimer is bridged by 2 OtBu.", "ωB97M-V": 224.9, "PBE0-D3(BJ)": 211.1, "r²SCAN-D4": 217.0, "ωB97M(2)": 222.2}, {"member": "InCl2(OtBu) (Z = Cl)", "note": "The dimer is bridged by 2 OtBu.", "ωB97M-V": 264.9, "PBE0-D3(BJ)": 249.4, "r²SCAN-D4": 251.9, "ωB97M(2)": 263.4, "CCSD(T)": 264.2}], "agreement": {"margin": 4.0, "all methods": {"on_each_member's_sign": {"agree": 2, "disagree": 0}, "on_each_pair's_order": {"agree": 1, "disagree": 0}}, "PBE0-D3(BJ) against ωB97M-V": {"on_each_member's_sign": {"agree": 2, "disagree": 0}, "on_each_pair's_order": {"agree": 1, "disagree": 0}, "mean_difference": -14.6, "mean_absolute_difference_as_percent_of_the_mean_size": 6.0, "mean_absolute_difference_in_changes_between_members_as_percent_of_their_mean_size": 4.2}, "r²SCAN-D4 against ωB97M-V": {"on_each_member's_sign": {"agree": 2, "disagree": 0}, "on_each_pair's_order": {"agree": 1, "disagree": 0}, "mean_difference": -10.4, "mean_absolute_difference_as_percent_of_the_mean_size": 4.3, "mean_absolute_difference_in_changes_between_members_as_percent_of_their_mean_size": 12.7}, "ωB97M(2) against ωB97M-V": {"on_each_member's_sign": {"agree": 2, "disagree": 0}, "on_each_pair's_order": {"agree": 1, "disagree": 0}, "mean_difference": -2.1, "mean_absolute_difference_as_percent_of_the_mean_size": 0.9, "mean_absolute_difference_in_changes_between_members_as_percent_of_their_mean_size": 3.0}}}]}